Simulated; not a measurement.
{"material": "amorphous SiO₂/largely crystalline HfO₂ with an oxide layer of 50% Al and 50% Ho, at 10.9×10¹⁴ cations/cm²", "family": "thinner and thicker dipole layers between amorphous silica and largely crystalline hafnia", "design": {"dopant": "Al", "codopant": "Ho", "share": 50, "cations": 12}, "added_cations_1e14_per_cm2": {"Al": 5.44, "Ho": 5.44}, "method": "Learned potentials made this structure. NEP89 quenched the two films, and PET-MAD relaxed them, and then, with every mass set to 25 u, melted the middle of the stack at 5000 K, held it at 3200 K for 4.5 ps, cooled it to 1400 K in 9 ps and then to 100 K, and relaxed it. r²SCAN in our DFT code at 500 eV (PAW, Γ point, dipole correction) then relaxed it for up to 12 steps, towards 0.12 eV/Å. Atoms tagged 0 stayed where the potentials put them, and those tagged 2 moved as one body. The undoped stacks' and crystalline oxides' values were calculated beforehand in our DFT code, with the same PAW files. A threshold shift is the vacuum step of a blank, which is the same stack with a layer of HfO₂, less this stack's. The learned potential is poor for open 4f shells, so it melted Y in place of Ho, and only the DFT relaxation tells the two apart. There Ho is trivalent, with its 4f electrons held in the core, so their levels are left out of the gap. The blank's layer has as many cations as this one. What HSE06 adds to the blank is taken from a blank with eight. No cell was tested for whether bonds still join the silica to the hafnia.", "check_against_measurements": "At this dose the method failed its check. With La, Al and Y, mean shifts from the blank were 0.37 V off, where predicting no shift gives 0.29, though the three came out in the measured order. From the stack with no layer, which wasn't the check's zero, they were 0.20 V off. The measured values were interpolated or scaled from other doses, and the other elements and quantities are unchecked at this one. Measured with Al alone, in other stacks: +40 mV for each 10¹⁴/cm² (Suarez-Segovia et al., IEEE Electron Device Letters), and +0.12 V for 0.56 nm of its oxide (Zheng et al., IEEE Transactions on Electron Devices, 2022). No measured shift was compared for Ho.", "limits": "There is no silicon channel, gate metal or fixed charge, and the layer was put at the interface by hand. The potentials have no explicit long-range electrostatics. PET-MAD's energies favour large dipoles more than r²SCAN's do, so it probably exaggerates differences between layers. The slab's free faces can set its gap. The melt's height is fixed by an assumed volume for each oxide, which the added thickness mostly repeats.", "note": "This is one small glass. Its step scatters from glass to glass by 0.6 to 1.2 V, depending on the layer, so only the mean of many is a prediction. A state's shares are as our DFT code divides it among the atoms, and another division would give other shares.", "caution": "Some of these results are doubtful; see the notes after them.", "zero_of_the_shifts": "The blank only adds HfO₂ to HfO₂, which should shift nothing, yet its vacuum step lies 0.41 ± 0.05 V from that of the stack with no layer, for an unknown cause. So the zero of these shifts is unsure by about that much, and those from the blank were mostly more negative than the measured ones. This layer's mean shift is negative from the blank and positive from the stack with no layer, so the calculation doesn't show which way it moves a threshold.", "threshold_shift_of_all_cells_V": {"mean": -0.282, "standard_error": 0.087, "cells": 128, "mean_from_the_stack_with_no_layer": 0.128}, "r2SCAN": {"vacuum_step_hafnia_less_silica_eV": -2.107, "slab_gap_eV": 4.037, "highest_filled_state_shares": {"O": 0.94, "Si": 0.0, "Hf": 0.02, "Ho": 0.02, "Al": 0.01}, "lowest_empty_state_shares": {"O": 0.39, "Si": 0.0, "Hf": 0.61, "Ho": 0.0, "Al": 0.0}, "threshold_shift_V": 0.229, "largest_force_left_eV_per_angstrom": 0.236, "dopants": {"Al": {"effective_coordination_number": 3.98, "oxygen_bond_angstrom": 1.789, "share_of_its_oxygens_on_Si": 0.38, "share_of_its_oxygens_on_Hf": 0.43}, "Ho": {"effective_coordination_number": 4.86, "oxygen_bond_angstrom": 2.254, "share_of_its_oxygens_on_Si": 0.27, "share_of_its_oxygens_on_Hf": 0.63}}, "Si_O_Si_bridges": 41, "oxygens_on_one_Si": 14, "O_O_bonds": 0}, "structure_from_the_learned_potentials": {"cell_angstrom": [10.5, 10.5, 30.0], "elements": "O O O O O O Si O O O O Si O Si O O O O O O Si Si O O O Si O O Si Si O O Si O O O Si Si O O O Si O Si O Si O O O O O Si Si Si O O Si Si O Si O Si O Si O O O Si O O O Si O O O Hf O O O Hf Hf Hf O O O Hf Hf O O O O O O O O O O O Hf O O Hf O Hf O Hf O O Hf Hf O O Hf O O Hf Hf Hf O O O O O Hf Hf Hf O O O O O O Hf O O O Hf Hf O O Hf Hf O O O Ho O Ho O O Al O O Al O O O O Al Al Ho O O O O O Al O Ho Al Ho Ho O O", "tags": "100011010110110101000100011010111101001101001011100110001101101100100010121122221211212212122221111112212112212121122112222121111212211211122212111111111111111111111111111111", "positions_angstrom": [[9.77, 3.342, 11.66], [0.661, 9.747, 8.2], [6.392, 0.08, 5.935], [7.056, 6.276, 7.824], [9.17, 0.8, 11.698], [6.574, 4.393, 9.676], [3.548, 4.322, 8.446], [1.13, 0.618, 12.95], [1.014, 5.761, 5.577], [2.527, 8.059, 9.19], [3.803, 9.241, 13.042], [2.032, 4.522, 5.876], [3.621, 7.028, 11.466], [6.155, 8.757, 9.826], [0.21, 8.219, 6.082], [8.682, 2.087, 9.494], [8.786, 9.761, 6.924], [3.517, 5.536, 9.464], [6.623, 9.384, 8.349], [3.448, 2.837, 9.094], [7.683, 5.137, 8.755], [1.954, 0.825, 11.496], [4.848, 4.446, 7.477], [6.923, 8.059, 5.999], [3.56, 4.6, 5.224], [10.383, 5.996, 9.566], [6.926, 5.324, 12.108], [0.083, 6.417, 7.988], [1.913, 9.551, 9.22], [8.781, 2.547, 7.949], [5.394, 9.854, 10.804], [1.757, 4.102, 12.37], [5.382, 9.675, 17.003], [1.413, 7.201, 13.179], [0.452, 0.403, 5.821], [1.335, 2.099, 10.727], [10.4, 6.648, 6.378], [6.131, 1.59, 6.502], [0.686, 4.618, 9.914], [5.746, 0.46, 13.233], [1.228, 3.154, 5.427], [0.829, 3.602, 11.194], [7.602, 1.926, 7.061], [0.953, 1.858, 6.388], [0.296, 7.099, 10.707], [5.069, 4.354, 5.87], [8.78, 5.777, 9.775], [7.248, 8.063, 10.808], [4.813, 3.812, 11.703], [2.431, 1.623, 6.997], [10.278, 2.245, 7.442], [10.079, 0.025, 12.787], [8.714, 2.244, 11.102], [3.51, 1.493, 8.189], [5.62, 2.829, 5.55], [5.017, 1.381, 7.655], [4.659, 10.319, 12.186], [6.307, 4.056, 11.259], [8.871, 6.285, 5.892], [3.664, 7.08, 9.887], [1.479, 9.954, 10.741], [7.275, 6.494, 6.233], [7.267, 2.75, 11.633], [0.039, 7.398, 12.313], [2.263, 4.556, 7.488], [8.531, 4.134, 7.817], [5.074, 7.646, 9.364], [10.399, 9.663, 6.754], [6.222, 5.468, 5.478], [3.064, 0.186, 8.998], [9.147, 3.562, 14.961], [7.186, 9.444, 6.814], [4.644, 0.424, 16.233], [4.014, 10.284, 24.764], [5.803, 6.453, 18.987], [7.653, 0.196, 19.239], [9.25, 2.637, 22.762], [7.51, 7.844, 24.718], [7.516, 10.286, 24.767], [5.761, 3.885, 24.346], [5.824, 2.676, 20.568], [7.513, 1.226, 23.242], [9.145, 6.658, 19.021], [9.217, 1.567, 18.916], [4.011, 2.591, 24.714], [0.528, 0.433, 19.074], [4.016, 6.471, 23.241], [9.263, 0.107, 22.953], [2.316, 6.911, 19.108], [4.01, 5.034, 24.772], [5.637, 8.516, 15.89], [2.256, 2.631, 22.761], [0.516, 5.031, 24.776], [9.258, 7.885, 22.761], [5.765, 0.108, 22.949], [1.893, 9.724, 19.982], [0.086, 4.228, 20.276], [4.453, 3.944, 19.899], [2.299, 6.571, 15.731], [7.469, 3.754, 19.79], [9.92, 4.576, 17.43], [5.766, 9.136, 24.339], [5.759, 2.634, 22.758], [3.856, 5.645, 18.837], [7.511, 5.036, 24.776], [9.231, 2.815, 20.575], [9.448, 0.31, 14.246], [0.506, 2.589, 24.717], [9.26, 3.886, 24.351], [5.761, 7.684, 20.618], [5.765, 5.355, 22.957], [7.194, 9.066, 20.292], [7.513, 6.474, 23.246], [3.997, 6.552, 21.057], [9.543, 9.588, 19.621], [2.267, 9.133, 24.339], [0.517, 6.468, 23.244], [5.536, 1.675, 14.786], [0.484, 7.07, 21.014], [2.272, 7.88, 22.754], [7.506, 2.592, 24.719], [4.02, 7.842, 24.712], [9.264, 5.359, 22.964], [2.411, 7.984, 20.731], [4.013, 1.222, 23.239], [0.522, 5.664, 18.765], [7.472, 1.286, 15.472], [7.49, 6.684, 21.189], [0.423, 1.573, 20.977], [0.521, 7.839, 24.711], [7.587, 1.421, 21.081], [2.264, 5.353, 22.954], [9.264, 9.137, 24.344], [3.95, 6.583, 14.272], [6.819, 7.355, 13.819], [0.514, 10.28, 24.77], [9.085, 7.869, 20.602], [3.814, 0.171, 19.598], [4.022, 1.541, 21.127], [2.261, 0.105, 22.95], [0.512, 1.221, 23.244], [2.262, 3.884, 24.347], [2.357, 1.464, 18.904], [5.766, 7.883, 22.754], [1.902, 8.672, 15.451], [7.738, 9.347, 15.082], [6.95, 9.975, 17.452], [2.122, 0.549, 15.421], [5.829, 3.593, 14.392], [4.47, 9.287, 18.255], [0.16, 3.844, 15.958], [3.531, 0.953, 11.771], [1.524, 4.792, 15.357], [9.169, 1.789, 15.216], [4.218, 9.108, 20.844], [0.801, 10.172, 17.262], [0.83, 6.961, 17.095], [9.298, 8.514, 15.983], [0.426, 8.603, 16.513], [5.595, 6.924, 15.155], [2.236, 3.062, 20.428], [0.372, 2.037, 15.884], [10.028, 8.954, 12.522], [5.741, 1.136, 19.243], [3.834, 6.101, 16.885], [2.176, 4.451, 18.688], [3.145, 7.638, 12.969], [6.745, 5.82, 16.051], [3.587, 4.026, 13.427], [7.52, 7.005, 12.162], [7.627, 5.411, 18.124], [7.604, 4.872, 14.229], [9.186, 6.592, 12.756], [3.5, 2.08, 14.556]]}, "structure_after_r2SCAN": {"cell_angstrom": [10.5, 10.5, 30.0], "elements": "O O O O O O Si O O O O Si O Si O O O O O O Si Si O O O Si O O Si Si O O Si O O O Si Si O O O Si O Si O Si O O O O O Si Si Si O O Si Si O Si O Si O Si O O O Si O O O Si O O O Hf O O O Hf Hf Hf O O O Hf Hf O O O O O O O O O O O Hf O O Hf O Hf O Hf O O Hf Hf O O Hf O O Hf Hf Hf O O O O O Hf Hf Hf O O O O O O Hf O O O Hf Hf O O Hf Hf O O O Ho O Ho O O Al O O Al O O O O Al Al Ho O O O O O Al O Ho Al Ho Ho O O", "tags": "100011010110110101000100011010111101001101001011100110001101101100100010121122221211212212122221111112212112212121122112222121111212211211122212111111111111111111111111111111", "positions_angstrom": [[9.7, 3.392, 11.595], [0.661, 9.747, 8.2], [6.392, 0.08, 5.935], [7.056, 6.276, 7.824], [9.025, 0.864, 11.692], [6.553, 4.424, 9.665], [3.548, 4.322, 8.446], [1.048, 0.779, 12.853], [1.014, 5.761, 5.577], [2.485, 8.069, 9.127], [3.711, 9.332, 12.832], [2.032, 4.522, 5.876], [3.456, 6.987, 11.376], [6.116, 8.839, 9.812], [0.21, 8.219, 6.082], [8.624, 2.095, 9.484], [8.786, 9.761, 6.924], [3.54, 5.564, 9.411], [6.623, 9.384, 8.349], [3.448, 2.837, 9.094], [7.683, 5.137, 8.755], [1.893, 0.917, 11.399], [4.848, 4.446, 7.477], [6.923, 8.059, 5.999], [3.56, 4.6, 5.224], [10.341, 6.057, 9.56], [6.817, 5.426, 12.098], [0.083, 6.417, 7.988], [1.903, 9.567, 9.205], [8.781, 2.547, 7.949], [5.377, 9.999, 10.73], [1.655, 4.137, 12.316], [5.18, 9.942, 16.841], [1.292, 7.295, 13.138], [0.452, 0.403, 5.821], [1.245, 2.155, 10.608], [10.4, 6.648, 6.378], [6.131, 1.59, 6.502], [0.665, 4.697, 9.89], [5.606, 0.561, 13.212], [1.228, 3.154, 5.427], [0.751, 3.644, 11.127], [7.602, 1.926, 7.061], [0.953, 1.858, 6.388], [0.209, 7.198, 10.689], [5.069, 4.354, 5.87], [8.752, 5.805, 9.779], [7.198, 8.174, 10.814], [4.735, 3.891, 11.618], [2.431, 1.623, 6.997], [10.278, 2.245, 7.442], [9.993, 0.168, 12.766], [8.617, 2.313, 11.078], [3.51, 1.493, 8.189], [5.62, 2.829, 5.55], [5.017, 1.381, 7.655], [4.587, 10.451, 12.079], [6.247, 4.138, 11.242], [8.871, 6.285, 5.892], [3.621, 7.103, 9.814], [1.458, 9.992, 10.722], [7.275, 6.494, 6.233], [7.186, 2.828, 11.632], [-0.105, 7.525, 12.269], [2.263, 4.556, 7.488], [8.531, 4.134, 7.817], [5.035, 7.718, 9.388], [10.399, 9.663, 6.754], [6.222, 5.468, 5.478], [3.064, 0.186, 8.998], [8.922, 3.814, 14.802], [7.186, 9.444, 6.814], [4.353, 0.699, 16.2], [3.684, 10.938, 24.277], [5.495, 7.067, 18.608], [7.399, 0.811, 18.837], [8.92, 3.291, 22.276], [7.18, 8.498, 24.232], [7.186, 10.94, 24.28], [5.431, 4.539, 23.86], [5.523, 3.284, 20.112], [7.183, 1.88, 22.754], [8.894, 7.321, 18.6], [8.904, 2.202, 18.438], [3.682, 3.245, 24.227], [0.23, 1.081, 18.496], [3.686, 7.125, 22.754], [8.933, 0.761, 22.466], [2.005, 7.559, 18.644], [3.681, 5.688, 24.285], [5.372, 8.811, 15.706], [1.926, 3.285, 22.274], [0.186, 5.684, 24.289], [8.928, 8.539, 22.274], [5.435, 0.762, 22.462], [1.597, 10.374, 19.437], [-0.163, 4.833, 19.968], [4.164, 4.564, 19.492], [1.962, 6.898, 15.326], [7.171, 4.364, 19.44], [9.624, 5.039, 17.223], [5.436, 9.79, 23.852], [5.429, 3.288, 22.271], [3.563, 6.276, 18.484], [7.181, 5.689, 24.289], [8.964, 3.422, 20.122], [9.436, 0.553, 14.233], [0.176, 3.242, 24.23], [8.93, 4.539, 23.864], [5.395, 8.462, 20.104], [5.435, 6.009, 22.47], [6.93, 9.77, 19.998], [7.183, 7.128, 22.759], [3.675, 7.249, 20.564], [9.249, 10.257, 19.182], [1.937, 9.787, 23.852], [0.187, 7.122, 22.757], [5.287, 1.9, 14.676], [0.171, 7.708, 20.559], [1.942, 8.534, 22.267], [7.176, 3.246, 24.232], [3.69, 8.495, 24.225], [8.935, 6.012, 22.477], [2.062, 8.661, 20.253], [3.683, 1.876, 22.752], [0.221, 6.264, 18.444], [7.277, 1.534, 15.25], [7.146, 7.353, 20.686], [0.125, 2.173, 20.49], [0.192, 8.493, 24.224], [7.29, 2.048, 20.625], [1.935, 6.007, 22.467], [8.934, 9.791, 23.857], [3.765, 6.717, 14.045], [6.601, 7.515, 13.77], [0.184, 10.934, 24.283], [8.751, 8.541, 20.153], [3.53, 0.788, 19.154], [3.685, 2.169, 20.635], [1.931, 0.759, 22.463], [0.182, 1.874, 22.757], [1.932, 4.538, 23.86], [2.075, 2.08, 18.394], [5.436, 8.537, 22.267], [1.604, 9.075, 15.096], [7.407, 9.625, 14.831], [6.746, 10.312, 17.165], [1.807, 0.869, 15.163], [5.606, 3.81, 14.336], [4.45, 9.586, 18.234], [-0.124, 4.202, 15.83], [3.464, 1.082, 11.667], [1.259, 5.082, 15.189], [8.97, 2.059, 15.107], [3.813, 9.848, 20.558], [0.468, 10.491, 16.882], [0.527, 7.321, 16.665], [8.96, 8.746, 15.683], [0.106, 8.952, 16.113], [5.206, 7.137, 15.154], [1.932, 3.636, 19.965], [0.116, 2.391, 15.903], [9.97, 9.097, 12.51], [5.457, 1.747, 18.783], [3.624, 6.666, 16.498], [1.894, 5.073, 18.328], [3.021, 7.772, 12.776], [6.384, 6.05, 15.987], [3.498, 4.279, 13.274], [7.374, 7.123, 12.17], [7.308, 6.02, 17.963], [7.325, 5.128, 14.259], [9.052, 6.752, 12.742], [3.31, 2.306, 14.358]]}, "notes_on_the_results": {"known_limit": "Where our DFT code holds a lanthanide's 4f shell in the core, it uses pslibrary's PAW files with an added f projector. That projector was set by agreement with VASP, so a repeat in VASP isn't wholly independent. "}, "run_times": ["melt and quench of 2 cells with the learned potential PET-MAD, 64 runs (174 atoms): 2,247 to 5,195 s each on 4 vCPUs (AMD EPYC, Intel Xeon).", "r²SCAN relaxation in our DFT code, 128 runs (174 atoms): 154 to 872 s each on 16 vCPUs (AMD EPYC, Intel Xeon).", "HSE06 single point in our DFT code, 4 runs (174 atoms): 819 to 1,365 s each on 16 vCPUs (AMD EPYC, Intel Xeon)."]}